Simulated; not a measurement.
{"formula": "Sc3CrO6", "space_group": "R-3", "property": "relaxed structure and ground state", "method": {"name": "revPBE", "program": "dft", "in_general": "The crystal is relaxed with density functional theory in a plane-wave PAW code, using revPBE, a GGA functional, with spin. DFT starts from a learned potential's guess (PET-MAD or PET-OMat) where that lies near the starting structure, and from the starting structure too where the guess goes far. A few collinear magnetic orders are tried wherever a moment survives, and the relaxation keeps the starting symmetry unless such an order lowers it. All this is at 0 K, for perfectly ordered crystals, without zero-point energy, spin–orbit coupling, a Hubbard U or long-range dispersion forces."}, "values": {"volume_Å3_per_atom": 11.77, "density_g_per_cm3": 3.99, "formation_energy_eV_per_atom": -3.0, "band_gap_eV": 2.13, "least_direct_gap_eV": 2.14, "magnetic_order": "antiferromagnetic", "net_spin_moment_μB_per_formula_unit": 0.0, "largest_atomic_spin_moment_μB": 2.42}, "structure": {"cell": {"a": 8.876, "c": 10.352}, "sites": [["Sc", "18f", 0.0428, 0.267, 0.2052], ["Cr", "3a", 0, 0, 0], ["Cr", "3b", 0, 0, 0.5], ["O", "18f", 0.0253, 0.2091, 0.401], ["O", "18f", 0.0272, 0.1864, 0.8782]], "relaxed_in": "revPBE", "starting_structure": "a calculated one from the Alexandria database", "before_relaxation": {"space_group": "R-3", "cell": {"a": 8.86, "c": 10.345}, "sites": [["Sc", "18f", 0.0423, 0.267, 0.2058], ["Cr", "3a", 0, 0, 0], ["Cr", "3b", 0, 0, 0.5], ["O", "18f", 0.025, 0.2104, 0.4011], ["O", "18f", 0.0273, 0.1868, 0.8772]]}}, "notes_on_the_results": {"notes": ["Relaxed Sc₃CrO₆: space group R-3, 20 atoms in the primitive cell, 11.77 Å³ per atom, 3.99 g/cm³", "Neighbours: Sc has 6 O at 2.08 to 2.20 Å. Cr1 has 6 O at 2.00 Å [CrO₆ octahedron, angles 84 to 96°]. Cr2 has 6 O at 2.03 Å [CrO₆ octahedron, angles 83 to 97°]. O1 has 1 Cr at 2.03 Å and 3 Sc (1 at 2.08, 1 at 2.19 and 1 at 2.20 Å). O2 has 1 Cr at 2.00 Å and 3 Sc (2 at 2.12 and 1 at 2.16 Å). The shortest Sc–Cr distance is 3.06 Å and Sc–Sc 3.27 Å.", "Formation energy: −3.000 eV per atom, from hcp Sc (space group P6_3/mmc, ferromagnetic in revPBE, unlike the real metal), antiferromagnetic bcc Cr (space group Im-3m) and O₂ molecules.", "Magnetism: undecided, since the lowest states are too close to rank with confidence. One has a net moment of 1.5 μB per formula unit, and the results here are for another, which is antiferromagnetic, with no net moment. Spins are opposed in half of the Cr1–Cr2 pairs at 5.18 Å and in half at 5.41 Å. The spins form (001) layers 1.7 Å apart, two up and two down. The moments within atomic spheres, whose radii are about 0.4 of each atom's shortest bond and so grow with it, are Cr1 ±2.34, Cr2 ±2.42 μB.", "This is the lowest state found from eight collinear starts. On the structure relaxed from parallel spins, rougher runs with fewer k-points give the states these energies in meV per Cr, by the share of pairs that are opposed: this order (half of Cr1–Cr2 at 5.18 Å, half at 5.41 Å, all of Cr1–Cr1 at 6.18 Å and all of Cr2–Cr2 at 6.18 Å), −0.7; all of Cr1–Cr2 at 5.18 Å, 1/3 at 5.41 Å, 2/3 of Cr1–Cr1 at 6.18 Å and 2/3 of Cr2–Cr2 at 6.18 Å, −0.3; none of Cr1–Cr2 at 5.18 Å, 2/3 at 5.41 Å, 2/3 of Cr1–Cr1 at 6.18 Å and 2/3 of Cr2–Cr2 at 6.18 Å, −0.3; parallel, 0. With the full k-points, and relaxed only where that promised a gain, this state lies 0.7 meV per Cr below parallel spins. Relaxing this order promised next to no gain, so its structure is the one to which the parallel start relaxed. The gap depends on the order: in revPBE and on the same k-points, the other state, with a net moment of 1.5 μB per formula unit, has a gap that is 0.12 eV narrower. In the rougher runs, an opposed order at −0.7 meV per Cr has a gap in revPBE that is 0.21 eV wider than parallel spins'. The list leaves out further states, from −0.3 up.", "Band gap (revPBE): 2.13 eV, indirect. The least direct gap is 2.14 eV. That is in the zone of the magnetic cell, which is twice as large as the crystal's primitive cell and folds its bands."]}, "run_times": {"this_calculation": ["The learned potential PET-OMat, first guess at the structure, which DFT may not use (20 atoms): 12 s on 4 vCPUs (AMD EPYC).", "revPBE single point, 5 runs: from 4 s (20 atoms, 32 k-points, light settings) to 13 s (20 atoms, 54 k-points, spin-polarised) on 4 vCPUs, summing to 41 s.", "revPBE single point, 10 runs (spin-polarised): from 5 s (20 atoms, 196 k-points) to 85 s (40 atoms, 108 k-points) on 16 vCPUs, summing to 3.6 min.", "revPBE relaxation (20 atoms, 54 k-points, spin-polarised, 6 steps): 5 s on 16 vCPUs (AMD EPYC).", "revPBE single point with band energies, 2 runs (40 atoms, 108 k-points, spin-polarised): 39 s (bands at 44 k-points) and 49 s (bands at 60 k-points) on 16 vCPUs (AMD EPYC).", "Together these used 86 vCPU-minutes."]}}